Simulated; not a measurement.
{"formula": "K6Yb3P5S20", "space_group": "C2/c", "property": "a calculation that gave no result", "of": "relaxed structure and ground state", "method": {"name": "r²SCAN+rVV10", "program": "dft", "in_general": "The crystal is relaxed with density functional theory in a plane-wave PAW code, using r²SCAN+rVV10, with spin. That is r²SCAN, a meta-GGA functional, with the nonlocal rVV10 term for dispersion forces. DFT starts from a learned potential's guess (PET-MAD or PET-OMat) where that lies near the starting structure, and from the starting structure too where the guess goes far. A few collinear magnetic orders are tried wherever a moment survives, and the relaxation keeps the starting symmetry unless such an order lowers it. All this is at 0 K, for perfectly ordered crystals, without zero-point energy, spin–orbit coupling or a Hubbard U."}, "notes": ["Its times may leave out other runs that it had begun."], "structure": {"relaxed_in": null, "starting_structure": "a measured one from the Crystallography Open Database", "before_relaxation": {"space_group": "C2/c", "cell": {"a": 27.12, "b": 12.551, "c": 25.193, "beta": 118.94}, "sites": [["K", "8f", 0.0308, 0.1786, 0.0217], ["K", "8f", 0.0686, 0.2107, 0.2303], ["K", "8f", 0.0722, 0.2054, 0.732], ["K", "8f", 0.1682, 0.3326, 0.577], ["K", "8f", 0.1779, 0.4018, 0.3624], ["K", "8f", 0.2178, 0.2899, 0.0736], ["Yb", "8f", 0.0141, 0.4903, 0.8775], ["Yb", "8f", 0.125, 0.0062, 0.4374], ["Yb", "8f", 0.2327, 0.0302, 0.2434], ["P", "8f", 0.0674, 0.2624, 0.4078], ["P", "8f", 0.0831, 0.2621, 0.9056], ["P", "8f", 0.1267, 0.4623, 0.69], ["P", "8f", 0.1697, 0.0006, 0.5947], ["P", "8f", 0.1773, 0.0278, 0.3362], ["S", "8f", 0.021, 0.1267, 0.3848], ["S", "8f", 0.0341, 0.1338, 0.8969], ["S", "8f", 0.0454, 0.356, 0.4604], ["S", "8f", 0.0503, 0.3509, 0.332], ["S", "8f", 0.0505, 0.3483, 0.8263], ["S", "8f", 0.0679, 0.3733, 0.6204], ["S", "8f", 0.0821, 0.4445, 0.2177], ["S", "8f", 0.0863, 0.3658, 0.9706], ["S", "8f", 0.0935, 0.0479, 0.5278], ["S", "8f", 0.0951, 0.0302, 0.3158], ["S", "8f", 0.1503, 0.2248, 0.4515], ["S", "8f", 0.1599, 0.2024, 0.9277], ["S", "8f", 0.163, 0.1311, 0.1393], ["S", "8f", 0.1736, 0.4496, 0.1634], ["S", "8f", 0.1819, 0.3695, 0.7601], ["S", "8f", 0.1911, 0.1003, 0.7954], ["S", "8f", 0.1958, 0.1628, 0.3013], ["S", "8f", 0.2087, 0.1166, 0.6585], ["S", "8f", 0.2154, 0.0325, 0.0523], ["S", "8f", 0.2264, 0.0249, 0.4279]]}}, "notes_on_the_results": {"notes": ["It was stopped before it finished."]}, "run_times": {"this_calculation": ["The learned potential PET-MAD, first guess at the structure, which DFT may not use (136 atoms): 44 s on 4 vCPUs (AMD EPYC).", "r²SCAN+rVV10 single point, with its SCF unconverged, 58 runs (136 atoms, spin-polarised): from 12 min to 82 min (both of those: 4 k-points, light settings) on 16 vCPUs, summing to 27 h.", "r²SCAN+rVV10 single point, with its SCF unconverged, 4 runs (136 atoms, spin-polarised): from 31 min (12 k-points) to 2.2 h (24 k-points) on 32 vCPUs (AMD EPYC), summing to 4.7 h.", "r²SCAN+rVV10 single point, 53 runs (136 atoms, spin-polarised): from 39 min to 4.7 h (both of those: 4 k-points, light settings) on 32 vCPUs, summing to 99 h.", "r²SCAN+rVV10 single point, 3 runs (136 atoms, 4 k-points, light settings): from 2.6 min to 34 min (spin-polarised) on 16 vCPUs, summing to 51 min.", "r²SCAN+rVV10 relaxation, with its SCF unconverged (136 atoms, 3 k-points, spin-polarised): 23 min on 16 vCPUs (AMD EPYC).", "r²SCAN+rVV10 relaxation, with its SCF unconverged (136 atoms, 12 k-points, spin-polarised): 36 min on 32 vCPUs (Intel Xeon).", "r²SCAN+rVV10 relaxation, 2 runs (136 atoms, spin-polarised): 1.7 h (3 k-points, 6 steps) and 7.9 h (12 k-points, 8 steps) on 32 vCPUs (AMD EPYC).", "r²SCAN+rVV10 single point, out of memory, 7 runs (136 atoms, spin-polarised): from 1 s (4 k-points, light settings) to 3 s (24 k-points) on 32 vCPUs, summing to 13 s.", "Together these used 4104 vCPU-hours."]}}